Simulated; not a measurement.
{"formula": "C25H31O2Rh", "space_group": "P1", "property": "spin–orbit splittings at the band edges", "method": {"name": "r²SCAN with spin–orbit coupling", "program": "dft", "known_error": "In our tests on 11 semiconductors with no atom heavier than tellurium, r²SCAN's split-off energies were typically 5% under the measured ones (in Carrier and Wei, arXiv:cond-mat/0403409), while its gaps are usually too narrow, and its spin splittings have had only one test against measurement (Sakano et al., arXiv:1205.3005)."}, "notes": ["The bands, and so the gap, were made self-consistent with spin–orbit coupling, with no atom moved.", "Coordinates of k are in the reciprocal axes of the conventional cell.", "The remaining notes are on the crystal's structure and ground state.", "In a crystal of molecules, the gap in r²SCAN+rVV10 was typically 35 to 45% narrower than by G₀W₀ in our tests."], "structure": {"cell": {"a": 6.205, "b": 8.365, "c": 10.034, "alpha": 72.69, "beta": 84.49, "gamma": 89.39}, "sites": [["Rh", "1a", -0.0039, -0.0017, 0.0025], ["H", "1a", 0.05, 0.0491, 0.3679], ["H", "1a", 0.1211, 0.2738, 0.1675], ["H", "1a", 0.0928, 0.7173, 0.7012], ["H", "1a", 0.1394, 0.8495, 0.2479], ["H", "1a", 0.2096, 0.6689, 0.5506], ["H", "1a", 0.1906, 0.5138, 0.7143], ["H", "1a", 0.2286, 0.5934, 0.219], ["H", "1a", 0.2712, 0.4767, 0.966], ["H", "1a", 0.3865, 0.0672, 0.0847], ["H", "1a", 0.4761, 0.5323, 0.0547], ["H", "1a", 0.4701, 0.9505, 0.5225], ["H", "1a", 0.56, 0.2092, 0.5067], ["H", "1a", 0.5092, 0.7969, 0.13], ["H", "1a", 0.5455, 0.4317, 0.9259], ["H", "1a", 0.5307, 0.1157, 0.2099], ["H", "1a", 0.5631, 0.4372, 0.2856], ["H", "1a", 0.5182, 0.818, 0.2979], ["H", "1a", 0.5747, 0.4667, 0.6706], ["H", "1a", 0.6033, 0.6311, 0.5128], ["H", "1a", 0.6679, 0.1803, 0.9066], ["H", "1a", 0.7113, 0.8307, 0.914], ["H", "1a", 0.7378, 0.0357, 0.692], ["H", "1a", 0.7779, 0.6222, 0.6436], ["H", "1a", 0.8191, 0.6817, 0.8361], ["H", "1a", 0.8402, 0.8867, 0.6113], ["H", "1a", 0.7758, 0.0317, 0.3464], ["H", "1a", 0.8545, 0.3172, 0.216], ["H", "1a", 0.8677, 0.7049, 0.1696], ["H", "1a", 0.8913, 0.299, 0.6059], ["H", "1a", 0.8933, 0.5262, 0.3825], ["H", "1a", 0.9754, 0.3221, 0.9488], ["C", "1a", 0.0361, 0.3271, 0.5331], ["C", "1a", 0.0384, 0.455, 0.4083], ["C", "1a", 0.2064, 0.1018, 0.7073], ["C", "1a", 0.2214, 0.2334, 0.5694], ["C", "1a", 0.2209, 0.6476, 0.6627], ["C", "1a", 0.2273, 0.4943, 0.3176], ["C", "1a", 0.3115, 0.8249, 0.8616], ["C", "1a", 0.3216, 0.9535, 0.7319], ["C", "1a", 0.4116, 0.2746, 0.4787], ["C", "1a", 0.4138, 0.4049, 0.3542], ["C", "1a", 0.4379, 0.5235, 0.9531], ["C", "1a", 0.4439, 0.7009, 0.687], ["C", "1a", 0.4676, 0.6909, 0.8428], ["C", "1a", 0.4837, 0.8937, 0.6343], ["C", "1a", 0.5439, 0.0535, 0.1277], ["C", "1a", 0.5898, 0.8661, 0.1885], ["C", "1a", 0.6117, 0.6007, 0.626], ["C", "1a", 0.6945, 0.7764, 0.8288], ["C", "1a", 0.7094, 0.9109, 0.6835], ["C", "1a", 0.7173, 0.1409, 0.0127], ["C", "1a", 0.8289, 0.829, 0.1785], ["C", "1a", 0.8994, 0.2231, 0.0372], ["C", "1a", 0.9547, 0.2267, 0.1793], ["C", "1a", 0.9374, 0.0531, 0.2896], ["C", "1a", 0.9884, 0.9138, 0.2235], ["O", "1a", 0.0706, 0.1367, 0.7995], ["O", "1a", 0.2046, 0.8127, 0.9785]], "relaxed_in": "r²SCAN+rVV10", "starting_structure": "a measured one from the Crystallography Open Database"}, "values": {"r²SCAN_gap_without_the_coupling_eV": 2.32, "r²SCAN_gap_with_the_coupling_eV": 2.31, "valence_top_at": "near k = (0.17, 0, −0.33)", "conduction_bottom_at": "near k = (−0.46, 0.21, 0.17)", "valence_spin_splitting_meV": 14, "valence_spin_splitting_coefficient_α_eV_Å": "under 0.05", "conduction_spin_splitting_meV": 0, "conduction_spin_splitting_coefficient_α_eV_Å": "under 0.05"}, "ground_state": {"method": "r²SCAN+rVV10", "program": "dft", "energy_above_hull_meV_per_atom": 138, "magnetic_order": "none"}, "notes_on_the_results": {"notes": ["Without the coupling, neither edge is a threefold level that lies clear of the other bands, so no split-off energy is given.", "Spins at the valence edge: the band's two branches lie 14 meV apart. The edge lies 0.193 Å⁻¹ from the zone-boundary point k = (0, 0, 0.5), where time reversal makes them meet, and 2.8 meV higher than the band there. Near that point they have no splitting that is linear in k, or one with a coefficient under 0.05 eV Å. The fit gives about 0.046, which is too small to be resolved here.", "Spins at the conduction edge: the band's two branches lie within 1 meV of each other. Near the zone-boundary point k = (0.5, 0, 0) they have no splitting that is linear in k, or one with a coefficient under 0.05 eV Å.", "The remaining notes are on the crystal's structure and ground state.", "Its volume ends 7% smaller than in the measured structure from which it began. The calculation leaves out thermal and zero-point expansion."]}, "run_times": {"this_property": ["r²SCAN single point, 2 runs (59 atoms): 22 s (24 k-points) and 28 s (90 k-points) on 16 vCPUs.", "r²SCAN single point with band energies, 2 runs (59 atoms, 24 k-points): 20 s (bands at 44 k-points) and 32 s (bands at 92 k-points) on 16 vCPUs (AMD EPYC).", "r²SCAN+SOC single point with band energies (59 atoms, 24 k-points, with a search for the band edges over many further k-points): 2.2 min on 16 vCPUs (AMD EPYC).", "Together these used 63 vCPU-minutes."]}}